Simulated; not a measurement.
{"formula": "W2RhPt", "space_group": "Pmm2", "property": "electric field gradients and quadrupole couplings", "method": {"name": "r²SCAN", "program": "dft", "known_error": "These runs use's own PAW data, which differ from the ground state's."}, "notes": ["The gradients are for atoms at rest. Vzz is the tensor's principal value of largest size. A site's number counts its element's sites in the structure's order.", "Spin–orbit coupling is left out, which can move the gradients at and beside W and Pt. In our tests it moved some heavy elements' by next to nothing, and Bi's in Bi₂Se₃ by over half."], "caution": "Some of these results are doubtful; see the notes after them.", "values": {"sites": {"W1": {"Vzz_1e21_V_per_m2": -12.7, "asymmetry": 0.03}, "W2": {"Vzz_1e21_V_per_m2": -17.5, "asymmetry": 0.2}, "Rh": {"Vzz_1e21_V_per_m2": 2.2, "asymmetry": 0.5}, "Pt": {"Vzz_1e21_V_per_m2": 16.8, "asymmetry": 0.17, "Vzz_axis": "along a (towards a neighbouring Pt)"}}}, "structure": {"cell": {"a": 2.739, "b": 4.454, "c": 4.891}, "sites": [["W", "1a", 0, 0, 0], ["W", "1b", 0, 0.5, 0.3351], ["Rh", "1c", 0.5, 0, 0.4963], ["Pt", "1d", 0.5, 0.5, 0.8334]], "relaxed_in": "r²SCAN", "starting_structure": "a calculated one from the Alexandria database"}, "ground_state": {"method": "r²SCAN", "program": "dft", "energy_above_hull_meV_per_atom": 14, "magnetic_order": "none"}, "notes_on_the_results": {"notes": ["By Löwdin's projections in the DFT code, Pt's d orbitals hold 8.76 electrons, and dxy + dx²−y² − (dxz + dyz)/2 − dz² is +0.01, with z along the axis of Vzz. These counts move charge from anions to cations, so they compare only between sites with like neighbours, and to about 0.03 electron. A positive imbalance makes Vzz more positive, but uneven p orbitals, which aren't counted, often outweigh it.", "The gradient at Pt is what is left of large parts that cancel.", "At W1, W2 and Rh, a coarser mesh of k-points may change the gradient by up to a quarter, or by 0.04 × 10²¹ V/m² where it is small.", "We haven't compared a gradient at W1, W2 and Pt with measurement, so the known error doesn't cover it."]}, "run_times": {"this_property": ["r²SCAN single point with electric field gradients (4 atoms, 16,704 k-points): 89 s on 16 vCPUs (Intel Xeon).", "r²SCAN single point with electric field gradients on a coarser k-mesh as a check (4 atoms, 6,552 k-points): 74 s on 4 vCPUs (Intel Xeon).", "r²SCAN single point (4 atoms, 3,520 k-points): 37 s on 4 vCPUs (AMD EPYC).", "Together these used 31 vCPU-minutes."]}}